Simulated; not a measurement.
{"formula": "TaI2Cl3", "space_group": "P-1", "property": "point defect", "of": {"defect": "W on Ta's site"}, "method": {"name": "DD-RSH-CAM supercell at one k-point, with the atoms held where r²SCAN+rVV10 left them after a search in PBEsol, and corrected for its size", "program": "VASP 6.6.1, with our DFT code for the band gap and the permittivities, and pydefect 0.10.1 for the correction", "known_error": "Seventeen donors' levels were 0.19 eV from measured ones on average, but the six deeper than 0.1 eV were 0.4 off and the worst 1.7."}, "notes": ["Charges from +1 to −3 were calculated, in a supercell of 48 atoms whose images lie 12.0 Å apart. There, at one mean-value k-point, away from Γ, VASP relaxed 22 defect structures with PBEsol, and then, with r²SCAN+rVV10, the best at each charge that the defect held. A relaxation stops, often at its first step in the second functional, once it is predicted to gain under 4 meV more in the first or 8 meV in the second, and that gain is counted. One that runs out of steps may have up to 50 meV left. The size correction (after Kumagai and Oba) uses a static permittivity of 4.9 to 8.1 by axis.", "Where W has a partly filled d or f shell, its levels are less sure, since its structures and spins come from semilocal functionals, and a hybrid too can misplace such a shell.", "Each charge's spin was chosen at a k-point that splits degenerate levels, and in PBEsol unless another came close there, so a higher one may be the true one. Only the nearest neighbours are listed, so longer bonds may be left out.", "Spin–orbit coupling is left out, though it is strong in the 5d shell of W, so any level or spin that involves that shell is less sure.", "The remaining notes are on the crystal's structure and ground state.", "With spin–orbit coupling a gap in r²SCAN+rVV10 is usually too narrow, so it needn't be nearer the real one than the gap without."], "caution": "The crystal's structure or ground state is in some doubt; see the notes after the results.", "structure": {"cell": {"a": 6.223, "b": 6.971, "c": 10.429, "alpha": 109.41, "beta": 91.84, "gamma": 112.48}, "sites": [["Ta", "2i", 0.1092, 0.2384, 0.2195], ["I", "2i", 0.2911, 0.1741, 0.9622], ["I", "2i", 0.4962, 0.6072, 0.3456], ["Cl", "2i", 0.0983, 0.783, 0.6057], ["Cl", "2i", 0.0779, 0.5803, 0.8567], ["Cl", "2i", 0.2706, 0.0045, 0.2522]], "relaxed_in": "r²SCAN+rVV10", "starting_structure": "a calculated one from the Open Quantum Materials Database"}, "values": {"host_band_gap_eV": 3.34, "stable_charges": [1, 0, -1], "transition_levels": [{"charges": "+1/0", "above_valence_band_eV": 0.69, "below_conduction_band_eV": 2.65}, {"charges": "0/-1", "above_valence_band_eV": 2.14, "below_conduction_band_eV": 1.2}]}, "ground_state": {"method": "r²SCAN+rVV10", "program": "our DFT code", "energy_above_hull_meV_per_atom": 15, "magnetic_order": "none"}, "notes_on_the_results": {"notes": ["VASP then ran DD-RSH-CAM on three of the defect's structures and on the perfect cell, with the atoms held. Those are the states that were stable in r²SCAN or might become so, with any other spin that lay lowest in PBEsol but that neither of the two could hold, and the hybrid hasn't tested any other charge. The valence-band top is the perfect cell's highest level, moved by r²SCAN's step from its k-point to the true top, and the gap of 3.3 eV is DD-RSH-CAM's by our DFT code. These values leave out spin–orbit coupling, which narrows the ground state's gap by 0.23 eV. DD-RSH-CAM's share of exact exchange falls from 100% at short range to 23% at long range, which is the inverse of the crystal's electronic permittivity, and is half way between at 0.4 Å. Where a band edge is made of d levels whose shell isn't full, DD-RSH-CAM's gap can be far too wide: by 1 to 3 eV in the monoxides from MnO to NiO (Liu et al., 2020, J. Phys.: Condens. Matter 32, 015502). In our tests it is 0.7 eV too wide in TiO₂, whose shell is empty, and in LiCoO₂, whose cobalt has no moment, it is 6.5 eV where HSE06 gives 4.2.", "As the Fermi level rises through the gap, the defect's charge goes from +1 to 0, then −1. (+1/0) lies 0.69 eV above the valence-band top and 2.65 eV below the conduction-band bottom. (0/−1) lies 2.14 eV above the valence-band top and 1.20 eV below the conduction-band bottom.", "Counting from the valence-band top, the study from r²SCAN+rVV10's energies, in HSE06's gap of 2.4 eV, has (+1/0) at 0.76 eV; (0/−1) at 2.04 eV. That puts (+1/0) 1.68 eV and (0/−1) 0.40 eV below HSE06's conduction-band bottom.", "At a charge of +1, it has 3 Cl at 2.26 to 2.29 Å and 3 I at 2.58 to 2.86 Å, where Ta had 3 Cl at 2.28 to 2.32 Å and 3 I at 2.64 to 2.94 Å. At a charge of 0, with one unpaired electron and 84% of the atoms' spin on one W, it has 3 Cl at 2.28 Å and 3 I at 2.63 to 2.87 Å, where Ta had 3 Cl at 2.28 to 2.32 Å and 3 I at 2.64 to 2.94 Å. At a charge of −1, with two unpaired electrons and 93% of the atoms' spin on one W, it has 3 Cl at 2.30 to 2.33 Å and 3 I at 2.71 to 2.88 Å, where Ta had 3 Cl at 2.28 to 2.32 Å and 3 I at 2.64 to 2.94 Å.", "The remaining notes are on the crystal's structure and ground state.", "The crystal's relaxation moved far from the starting structure.", "In our tests on crystals of molecules, so narrow a gap in r²SCAN+rVV10 was typically 25 to 40% narrower than HSE06's."]}, "run_times": {"this_property": ["Our DFT code, r²SCAN DFPT permittivity and Born charges with their ground state (12 atoms, 48 k-points, further k-points of its own for the field's response): 29 s on 16 vCPUs (Intel Xeon).", "Our DFT code, RPA@r²SCAN dielectric matrix at one q-point with its ground state (12 atoms, 4 k-points, 1,617 empty bands, 150 eV screening cutoff): 97 s on 16 vCPUs (Intel Xeon).", "Our DFT code, DD-RSH-CAM single point (12 atoms, 24 k-points): 2.6 min on 16 vCPUs (Intel Xeon).", "Our DFT code, DD-RSH-CAM's screened stand-in single point with band energies (12 atoms, 24 k-points, bands at 3 k-points): 2.1 min on 16 vCPUs (Intel Xeon).", "Our DFT code, r²SCAN single point (12 atoms, 24 k-points): 11 s on 4 vCPUs (Intel Xeon).", "Our DFT code, r²SCAN single point (12 atoms, 120 k-points): 15 s on 16 vCPUs (Intel Xeon).", "Our DFT code, r²SCAN single point with band energies, 2 runs (12 atoms, 24 k-points): 10 s (bands at 38 k-points) and 11 s (bands at 77 k-points) on 16 vCPUs (Intel Xeon).", "Our DFT code, r²SCAN single point with band energies, 2 runs (12 atoms): 17 s (24 k-points, bands at 15 k-points) and 36 s (60 k-points, bands at 4 k-points) on 4 vCPUs (Intel Xeon).", "Our DFT code, HSE06 single point with band energies (12 atoms, 24 k-points, bands at 3 k-points): 4.4 min on 16 vCPUs (Intel Xeon).", "Our DFT code, r²SCAN DFPT Γ-point phonons, permittivity and Born charges with their ground state (12 atoms, 48 k-points, further k-points of its own for the field's response): 78 s on 16 vCPUs (Intel Xeon).", "pydefect, finite-size charge corrections, 26 runs: 1 to 3 s each on 4 vCPUs, summing to 54 s.", "Its runs, timed or not, include those on the perfect crystal, and the semilocal search for the defect's structures."]}}